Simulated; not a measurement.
{"formula": "Au2(Se2O5)(SeO3)2", "space_group": "C2/c", "property": "point defect", "of": {"defect": "interstitial Li"}, "method": {"name": "r²SCAN supercell at one k-point, searched from several starting structures in PBEsol, corrected for its size, and set against HSE06's band edges", "program": "VASP 6.6.1, with our DFT code for the band edges and the permittivity, and pydefect 0.10.1 for the correction"}, "notes": ["Charges from +1 to −1 were calculated, in a supercell of 102 atoms whose images lie 12.0 Å apart. There, at one mean-value k-point, away from Γ, VASP relaxed seven defect structures with PBEsol, and then, with r²SCAN, the best at each charge that the defect held. A relaxation stops, often at its first step in the second functional, once it is predicted to gain under 4 meV more in the first or 8 meV in the second, and that gain is counted. One that runs out of steps may have up to 50 meV left. The size correction (after Kumagai and Oba) uses a static permittivity of 5.4 to 10.7 by axis.", "Only its likeliest places were calculated, so a lower one may have been missed. Only the nearest neighbours are listed, so longer bonds may be left out. HSE06 often makes so wide a gap too narrow, by a few tenths of an eV or, in the widest, by over 2 eV, so levels may lie further from one edge or both than is given, and one just inside the true gap may be missed. The edges' error also passes into the formation energies of charged states, and of those with a shallow or localised carrier.", "The remaining notes are on the crystal's structure and ground state.", "In our tests on compounds of Rh, Ir, Pd, Pt or Au with oxygen or a halogen, the gap in r²SCAN was typically 30 to 50% narrower than HSE06's, which may itself be too wide."], "caution": "Some of these results are doubtful; see the notes after them.", "values": {"host_band_gap_eV": 2.98, "stable_charges": [1, 0], "further_charges_may_be_stable": true, "transition_levels": [{"charges": "+1/0", "above_valence_band_eV": null, "below_conduction_band_eV": null}], "formation_energy_with_fermi_level_at_valence_band_top_eV": {"+1": -0.94, "0": null}, "formation_energy_with_fermi_level_in_mid_gap_eV": 0.55, "growth_for_these_energies": {"chemical_potentials_from_elements_at_0_K_eV": {"Li": -4.0}, "in_equilibrium_with": ["elemental Au", "solid SeO₂ from the Materials Project", "solid Li₂SeO₄ from the Materials Project"]}, "unpaired_electrons": {"+1": 0, "0": 1}}, "structure": {"cell": {"a": 20.503, "b": 4.189, "c": 13.412, "beta": 115.25}, "sites": [["Au", "4a", 0, 0, 0], ["Au", "4c", 0.25, 0.25, 0], ["Se", "8f", 0.0757, 0.2509, 0.2486], ["Se", "8f", 0.1675, 0.2377, 0.5877], ["O", "4e", 0, 0.0173, 0.25], ["O", "8f", 0.0342, 0.3575, 0.1096], ["O", "8f", 0.0966, 0.0102, 0.499], ["O", "8f", 0.1285, 0.0451, 0.7537], ["O", "8f", 0.1772, 0.4122, 0.4777], ["O", "8f", 0.2337, 0.0501, 0.1243]], "relaxed_in": "r²SCAN", "starting_structure": "a measured one from the Crystallography Open Database"}, "ground_state": {"method": "r²SCAN", "program": "our DFT code", "energy_above_hull_meV_per_atom": 0, "magnetic_order": "none"}, "notes_on_the_results": {"notes": ["Aligned by the mean electrostatic potential, HSE06's valence-band top lies 0.64 eV below r²SCAN's, and its conduction-band bottom 0.46 eV above r²SCAN's, whose gap is 1.88 eV with the supercell's settings. These values leave out spin–orbit coupling, which widens the ground state's gap by 0.05 eV. Unless it is said below, a deep level stays put while those edges move, so its depth changes by that edge's shift.", "It isn't known whether the defect can turn negative.", "At a charge of +1, it has 4 O at 1.96 to 2.28 Å. At a charge of 0 the defect has the localised electron. 44% of its orbital is on one Au, with 37% in all on four O nearby. The Au's 4 bonds to O, of 1.99 to 2.03 Å, lengthen by 0.12 Å. Farther out, two O at 4.43 Å move most, by 0.22 to 0.27 Å.", "By these energies the crystal can't form from O₂ at 1000 K and 1 bar (−1.10 eV for O), so the growth that needs the least of that gas is taken, whether or not it is the best. From its element at 0 K, whatever else that would form, it costs 4.00 eV less.", "The following capture's numbers are only for information, and aren't settled, since the energy of one of its two charges isn't. At a charge of 0 the defect can capture a hole from the valence-band top, which frees 1.87 eV. The atoms then move, by 5.0 amu^½ Å in mass-weighted distance, and give 0.73 eV to phonons, so the emission peaks at 1.14 eV. Of that relaxation, 0.16 eV is the correction for the cell's size, mostly for the ions' polarisation beyond it. The motion and its forces are only those within the cell. By the forces that set off that motion, the phonons' mean energy is 58 meV, and so the Huang–Rhys factor is 13. That makes the band 0.48 eV wide at half its height in the cold, and 0.54 eV at 300 K. The two states' parabolas cross 0.44 eV up, which is the classical barrier to capture without light. Any error in HSE06's gap passes into these energies.", "At a charge of 0 the electron is loosely trapped. In our tests such ones came out up to 1.1 eV deeper than in HSE06, so that charge's energy and levels aren't settled.", "These numbers aren't settled, and are only for information. With the Fermi level at the valence-band top, the formation energy came out at 0.92 eV at a charge of 0. A localised carrier's energy is from an orbital of the distorted cell without it, and moves with its band edge from r²SCAN to HSE06. Counted from the valence-band top, the runs put the level (+1/0) at 1.87 eV.", "With the Fermi level less than 0.94 eV above the valence-band top its energy is below zero, so it would form until it had pushed the Fermi level back."], "on_the_method": {"known_error": "This sort of defect wasn't checked systematically, but donors' levels deeper than 0.1 eV were 0.4 eV from measured ones on average, and anion vacancies' 0.6 eV; formation energies were 0.5 eV off for Schottky and Frenkel pairs, nearly all in halides, and a like calculation of neutral oxygen vacancies was 0.8 eV off."}}, "run_times": {"this_property": ["Our DFT code, r²SCAN single point (34 atoms, 24 k-points): 18 s on 4 vCPUs (AMD EPYC).", "Our DFT code, HSE06 single point with band energies (34 atoms, 24 k-points, bands at 3 k-points): 4.2 min on 32 vCPUs (AMD EPYC).", "Our DFT code, r²SCAN single point with band energies (34 atoms, 48 k-points, bands at 4 k-points): 16 s on 16 vCPUs (AMD EPYC).", "Our DFT code, r²SCAN DFPT Γ-point phonons, permittivity and Born charges with their ground state (34 atoms, 40 k-points, further k-points of its own for the field's response): 3.6 min on 16 vCPUs (AMD EPYC).", "pydefect, finite-size charge corrections, 14 runs: 2 to 6 s each on 4 vCPUs (AMD EPYC), summing to 41 s.", "Its runs, timed or not, include those on the perfect crystal, and any on an element, but not those behind its hull of competing phases."]}}